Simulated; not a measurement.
{"formula": "Ba5SiSb2", "space_group": "Pnma", "property": "relaxed structure and formation energy", "method": {"name": "r²SCAN+rVV10", "program": "dft"}, "notes": ["A learned potential took the relaxation's first steps, and DFT finished it. No distortion of lower symmetry was looked for, except any that an order of spins or orbitals brings, so the crystal may be unstable against one.", "The values with spin–orbit coupling rest on a further run, with no atom moved. All the others leave it out.", "The hull is built from a list of measured and predicted phases of these elements, in the same method. Most of those were relaxed by a learned potential and then loosely by DFT, which in a few left the potential's cell as it was.", "A label such as Ba1 counts that element's sites, in the structure's order.", "The formation energy is relative to bcc Ba, diamond Si and rhombohedral Sb.", "Our list of phases has no other structure of this formula, so none was compared.", "Without spin–orbit coupling, a narrow gap in r²SCAN+rVV10 of a compound of Sb, Te, Hg or Tl can be too wide as well as too narrow."], "structure": {"cell": {"a": 14.007, "b": 10.414, "c": 8.885}, "sites": [["Ba", "4c", -0.0003, 0.25, 0.0568], ["Ba", "4c", 0.2011, 0.25, 0.6501], ["Ba", "4c", 0.2835, 0.25, 0.1716], ["Ba", "8d", 0.0756, 0.5263, 0.3179], ["Si", "4c", 0.0116, 0.25, 0.4403], ["Sb", "8d", 0.1685, 0.0057, 0.9382]], "relaxed_in": "r²SCAN+rVV10", "before_relaxation": {"source": "a guess, made by putting other elements into another crystal's structure, and relaxing or resizing it with learned potentials", "space_group": "Pnma", "cell": {"a": 14.148, "b": 10.413, "c": 8.968}, "sites": [["Ba", "4c", 0.0001, 0.25, 0.0523], ["Ba", "4c", 0.1993, 0.25, 0.6533], ["Ba", "4c", 0.2873, 0.25, 0.1705], ["Ba", "8d", 0.0792, 0.5206, 0.3192], ["Si", "4c", 0.0072, 0.25, 0.4502], ["Sb", "8d", 0.1687, 0.0046, 0.9413]]}}, "values": {"formation_energy_eV_per_atom": -1.021, "energy_above_hull_meV_per_atom": 0, "cohesive_energy_eV_per_atom": 3.71, "band_gap_eV": 0.71, "gap_is_direct": false, "least_direct_gap_eV": 0.76, "density_g_per_cm3": 4.91, "volume_Å3_per_atom": 40.5, "magnetic_order": "none", "formation_energy_with_spin_orbit_eV_per_atom": -1.023, "band_gap_with_spin_orbit_eV": 0.71, "least_direct_gap_with_spin_orbit_eV": 0.75, "dimensions_of_bonding": 3, "is_polar": false, "nearest_neighbours_Å": {"Ba–Si": 3.2, "Ba–Sb": 3.56}, "neighbours": {"Ba1": "1 Si at 3.41 Å, 4 Sb (2 at 3.56 and 2 at 3.63 Å) and 6 Ba at 3.85 to 4.20 Å", "Ba2": "1 Si at 3.24 Å, 4 Sb (2 at 3.64 and 2 at 3.74 Å) and 2 Ba at 4.17 Å", "Ba3": "1 Si at 3.35 Å, 4 Sb (2 at 3.63 and 2 at 3.66 Å) and 7 Ba at 3.87 to 4.41 Å", "Ba4": "2 Si at 3.20 and 3.40 Å, 3 Sb (1 at 3.63, 1 at 3.75 and 1 at 4.11 Å) and 8 Ba at 3.85 to 4.53 Å", "Si": "7 Ba at 3.20 to 3.41 Å", "Sb": "9 Ba at 3.56 to 4.11 Å"}, "lowest_mixture_of_other_formulas": [{"formula": "Ba5Sb3", "space_group": "P6_3/mcm", "share_of_atoms": 0.5, "formation_energy_eV_per_atom": -1.262, "structure_is_from": "the Materials Project"}, {"formula": "Ba5Si2Sb", "space_group": "I4/mcm", "share_of_atoms": 0.5, "formation_energy_eV_per_atom": -0.762, "structure_is_from": "Alexandria"}], "energy_above_that_mixture_meV_per_atom": -9}, "notes_on_the_results": {"notes": ["The relaxed crystal is itself among the listed phases, one built by analogy with a form of Ba₅Sb₂As.", "No moments survive from a start with parallel spins.", "The band gap is indirect, from a point near k = (0, 0, 0.21) to Γ. At their nearest, the two edges' k-points lie 0.15 Å⁻¹ apart. The least direct gap lies at a point near k = (0, 0, 0.09). Here k is in the reciprocal axes of the conventional cell."], "on_the_method": {"known_error": "On compounds with a large volume per atom in our tests, it missed measured formation enthalpies by 0.06 eV per atom and volumes by 1.7% on average. Its competing phases and elements may have used any of our builds. Put on one zero, their energies agreed within 0.13 meV per atom in nine of ten, but about one magnetic run in fifty ended in another state."}}, "run_times": {"relaxation_and_ground_state": ["The learned potential PET-MAD, first guess at the structure, which DFT may not use (32 atoms): 9 s on 4 vCPUs (AMD EPYC).", "r²SCAN+rVV10 single point, 2 runs (32 atoms): 11 s (8 k-points, spin-polarised) and 11 s (12 k-points) on 16 vCPUs (AMD EPYC).", "r²SCAN+rVV10 relaxation, 2 runs (32 atoms): 21 s (36 k-points, 2 steps) and 37 s (18 k-points, 6 steps) on 16 vCPUs (AMD EPYC).", "r²SCAN+rVV10 single point with band energies, 3 runs (32 atoms, 24 k-points): from 17 s (bands at 7 k-points) to 52 s (bands at 55 k-points) on 16 vCPUs (AMD EPYC), summing to 95 s.", "r²SCAN+rVV10+SOC single point with band energies (32 atoms, 12 k-points, bands at 13 k-points): 39 s on 16 vCPUs (AMD EPYC).", "Together these used 58 vCPU-minutes."]}}